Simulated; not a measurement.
{"formula": "CdSnF6", "space_group": "R-3", "property": "point defect", "of": {"defect": "interstitial Cd"}, "method": {"name": "r²SCAN supercell at one k-point, searched from several starting structures in PBEsol, relaxed in VASP, given its energies by single points in our DFT code, corrected for its size, and set against HSE06's band edges", "program": "VASP 6.6.1 for the supercells' structures, with our DFT code for their energies, our DFT code for the band edges and the permittivity, and pydefect 0.10.1 for the correction", "known_error": "This sort of defect wasn't checked systematically, but donors' levels deeper than 0.1 eV were 0.4 eV from measured ones on average, and anion vacancies' 0.6 eV; formation energies were 0.5 eV off for Schottky and Frenkel pairs, nearly all in halides, and a like calculation of neutral oxygen vacancies was 0.8 eV off. All those tests but the oxygen vacancies' had VASP's energies for the supercells, and not our DFT code's. The cells weren't relaxed again in our DFT code, which would usually change the energies only slightly."}, "notes": ["Charges from +2 to 0 were calculated, in a supercell of 48 atoms whose images lie 9.5 Å apart. There, at one mean-value k-point, away from Γ, VASP relaxed seven defect structures with PBEsol, and then, with r²SCAN, the best at each charge that the defect held. A relaxation stops, often at its first step in the second functional, once it is predicted to gain under 4 meV more in the first or 8 meV in the second, and that gain is counted. One that runs out of steps may have up to 50 meV left. The size correction (after Kumagai and Oba) uses a static permittivity of 5.4 to 6.0 by axis.", "The remaining notes are on the crystal's structure and ground state.", "The gap of a halide in r²SCAN is typically 25 to 35% too narrow, by our tests."], "caution": "Some of these results are doubtful; see the notes after them.", "structure": {"cell": {"a": 5.287, "c": 14.849}, "sites": [["Cd", "3a", 0, 0, 0], ["Sn", "3b", 0, 0, 0.5], ["F", "18f", 0.0158, 0.3109, 0.5775]], "relaxed_in": "r²SCAN", "starting_structure": "a calculated one from the Materials Project"}, "values": {"host_band_gap_eV": 6.25, "stable_charges": [2, 1], "further_charges_may_be_stable": true, "transition_levels": [{"charges": "+2/+1", "above_valence_band_eV": null, "below_conduction_band_eV": null}], "formation_energy_with_fermi_level_at_valence_band_top_eV": {"+2": -7.96, "+1": null}, "formation_energy_with_fermi_level_in_mid_gap_eV": -1.7, "growth_for_these_energies": {"favours_the_defect": "most", "chemical_potentials_from_elements_at_0_K_eV": {"Cd": -1.1}, "in_equilibrium_with": ["solid CdF₂ from the Materials Project", "solid Sn₃F₈ from the Materials Project"]}, "opposite_growth": {"chemical_potentials_from_elements_at_0_K_eV": {"Cd": -5.89}, "in_equilibrium_with": ["F₂ gas at 1000 K and 1 bar", "solid SnF₄ from the Materials Project"], "adds_to_formation_energy_eV": 4.78}, "unpaired_electrons": {"+2": 0, "+1": 1}}, "ground_state": {"method": "r²SCAN", "program": "our DFT code", "energy_above_hull_meV_per_atom": 0, "magnetic_order": "none"}, "notes_on_the_results": {"notes": ["Aligned by the mean electrostatic potential, HSE06's valence-band top lies 1.00 eV below r²SCAN's, and its conduction-band bottom 0.38 eV above r²SCAN's, whose gap is 4.87 eV with the supercell's settings. These values leave out spin–orbit coupling, which hardly changes the ground state's gap. Unless it is said below, a deep level stays put while those edges move, so its depth changes by that edge's shift.", "The formation energies and levels are from single points in our DFT code with r²SCAN, at the same k-point, on the structures that VASP relaxed: the perfect cell's and the defect's at charges of +2, +1 and 0, and also as the trapped electron distorts it. The elements' energies are our DFT code's too, as the chemical potentials are. The structures, the spins, the orbitals that decide which states count, the band masses and the relaxation that follows a capture are VASP's. So are r²SCAN's own gap and band edges above.", "It isn't known whether the defect can turn negative.", "At a charge of +2, it has 6 F at 2.17 to 2.49 Å. At a charge of +1 the defect has the localised electron. 44% of its orbital is on one Sn, with 36% in all on five F nearby. The Sn's 6 bonds to F, of 1.96 to 2.03 Å, lengthen by between 0.08 and 0.20 Å.", "From its element at 0 K, whatever else that would form, it costs 1.10 eV less.", "The following capture's numbers are only for information, and aren't settled, since the energy of one of its two charges isn't. At a charge of +1 the defect can capture a hole from the valence-band top, which frees 4.40 eV. The atoms then move, by 3.1 amu^½ Å in mass-weighted distance, and give 1.60 eV to phonons, so the emission peaks at 2.80 eV. Of that relaxation, 0.47 eV is the correction for the cell's size, mostly for the ions' polarisation beyond it. The motion and its forces are only those within the cell. By the forces that set off that motion, the phonons' mean energy is 53 meV, and so the Huang–Rhys factor is 30. That makes the band 0.68 eV wide at half its height in the cold, and 0.78 eV at 300 K. The two states' parabolas cross 1.2 eV up, which is the classical barrier to capture without light. Any error in HSE06's gap passes into these energies.", "These further numbers aren't settled. A state at a charge of 0 isn't counted, since this method can't put a further, loosely held electron on the same footing as the trapped first one. If it is counted, then by r²SCAN's own states, at +2, +1 and 0, without the trapped one, (+1/0) lies 0.19 eV below the conduction-band bottom. A carrier in a wide orbital is counted from its band edge there, and moves with it from r²SCAN to HSE06. The energy of so spread an electron depends on the cell. At its one k-point, the perfect crystal's lowest empty level lies 0.49 eV above the conduction-band bottom.", "At a charge of +1 the electron is loosely trapped. In our tests such ones came out up to 1.1 eV deeper than in HSE06, so that charge's energy and levels aren't settled. Whether a charge more negative than +1 is stable isn't known, since that turns on an energy that this method can't give.", "These numbers aren't settled, and are only for information. With the Fermi level at the valence-band top, the formation energy came out at −3.56 eV at a charge of +1 and 2.48 eV or less at 0. A bound isn't a run's energy, but that of the next charge with a weakly bound carrier added. A localised carrier's energy is from an orbital of the distorted cell without it, and moves with its band edge from r²SCAN to HSE06. Counted from the valence-band top, the runs put the level (+2/+1) at 4.40 eV.", "F₂ is taken as no richer than at 1000 K and 1 bar, and all else is at 0 K. With the Fermi level less than 3.98 eV above the valence-band top its energy is below zero, so it would form until it had pushed the Fermi level back.", "The size correction reaches 1.7 eV, so the energy at a charge of +2 is less sure. Only its likeliest places were calculated, so a lower one may have been missed. Only the nearest neighbours are listed, so longer bonds may be left out. HSE06 often makes so wide a gap too narrow, by a few tenths of an eV or, in the widest, by over 2 eV, so levels may lie further from one edge or both than is given, and one just inside the true gap may be missed. The edges' error also passes into the formation energies of charged states, and of those with a shallow or localised carrier."]}, "run_times": {"this_property": ["Our DFT code, r²SCAN single point (8 atoms, 98 k-points): 4 s on 4 vCPUs (AMD EPYC 9R45).", "Our DFT code, HSE06 single point with band energies (8 atoms, 50 k-points, bands at 1 k-point): 19 s on 16 vCPUs (AMD EPYC).", "Our DFT code, r²SCAN single point with band energies (8 atoms, 196 k-points, bands at 4 k-points): 7 s on 4 vCPUs (Intel Xeon).", "Our DFT code, r²SCAN DFPT Γ-point phonons, permittivity and Born charges with their ground state (8 atoms, 98 k-points, further k-points of its own for the field's response): 18 s on 16 vCPUs (AMD EPYC).", "pydefect, finite-size charge corrections, 15 runs: 2 to 3 s each on 4 vCPUs, summing to 41 s.", "Our DFT code, r²SCAN single point, 5 runs (1 k-point): from 15 s (49 atoms, charged cell) to 29 s (48 atoms) on 4 vCPUs (Intel Xeon), summing to 1.7 min.", "Our DFT code, r²SCAN single point with band energies (8 atoms, 196 k-points, bands at 16 k-points): 10 s on 4 vCPUs (Intel Xeon).", "Its runs, timed or not, include those on the perfect crystal, and any on an element, but not those behind its hull of competing phases."]}}